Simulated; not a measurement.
{"formula": "Sc3MgO", "space_group": "Cm", "property": "relaxed structure and formation energy", "method": {"name": "r²SCAN", "program": "dft", "known_error": "On compounds other than oxides and halides in our tests, it missed measured formation enthalpies by 0.06 eV per atom and volumes by 1.6% on average. Its competing phases and elements may have used any of our builds. Put on one zero, their energies agreed within 0.13 meV per atom in nine of ten, but about one magnetic run in fifty ended in another state."}, "notes": ["A learned potential took the relaxation's first steps, and DFT finished it. No distortion of lower symmetry was looked for, except any that an order of spins or orbitals brings, so the crystal may be unstable against one.", "The hull is built from a list of measured and predicted phases of these elements, in the same method. Most of those were relaxed by a learned potential and then loosely by DFT, which in a few left the potential's cell as it was.", "In our tests the cohesive energies of 22 transition metals missed by 0.4 eV per atom on average, and a compound carries its elements' errors in proportion.", "The states at the Fermi level are averaged over about 0.1 eV.", "A label such as Sc1 counts that element's sites, in the structure's order.", "The formation energy is relative to hcp Sc (ferromagnetic in r²SCAN, unlike the real metal; the moments lower that metal by about 40 meV per Sc atom), hcp Mg and O₂ molecules."], "caution": "Some of these results are doubtful; see the notes after them.", "structure": {"cell": {"a": 11.075, "b": 6.391, "c": 5.565, "beta": 110.06}, "sites": [["Sc", "2a", 0, 0, 0], ["Sc", "2a", 0.2572, 0, 0.5467], ["Sc", "4b", 0.0035, 0.2358, 0.4993], ["Sc", "4b", 0.2499, 0.2462, 0.0195], ["Mg", "2a", 0.5034, 0, 0.0073], ["Mg", "2a", 0.7485, 0, 0.5108], ["O", "2a", 0.1273, 0, 0.7744], ["O", "2a", 0.8742, 0, 0.2215]], "relaxed_in": "r²SCAN", "before_relaxation": {"source": "a calculated one from the Alexandria database", "space_group": "Cm", "cell": {"a": 11.107, "b": 6.416, "c": 5.582, "beta": 110}, "sites": [["Sc", "2a", 0, 0, 0], ["Sc", "2a", 0.256, 0, 0.5416], ["Sc", "4b", 0.0028, 0.2369, 0.4979], ["Sc", "4b", 0.2492, 0.246, 0.0184], ["Mg", "2a", 0.5024, 0, 0.0049], ["Mg", "2a", 0.7479, 0, 0.5129], ["O", "2a", 0.1265, 0, 0.7714], ["O", "2a", 0.8736, 0, 0.2235]]}}, "values": {"formation_energy_eV_per_atom": -1.243, "energy_above_hull_meV_per_atom": 81, "cohesive_energy_eV_per_atom": 4.57, "band_gap_eV": 0.0, "states_at_fermi_level_per_eV_per_atom": 0.67, "unenhanced_sommerfeld_coefficient_mJ_per_K2_per_mol_of_atoms": 1.57, "density_g_per_cm3": 3.14, "volume_Å3_per_atom": 18.5, "magnetic_order": "none", "dimensions_of_bonding": 3, "is_polar": true, "nearest_neighbours_Å": {"Sc–O": 2.15, "Mg–O": 2.46, "Sc–Mg": 3.04}, "neighbours": {"Sc1": "2 O at 2.15 and 2.19 Å (180° apart), 9 Sc at 3.15 to 3.38 Å and 3 Mg (1 at 3.16 and 2 at 3.20 Å)", "Sc2": "1 O at 2.22 Å, 3 Mg (1 at 3.04 and 2 at 3.20 Å) and 9 Sc at 3.09 to 3.38 Å", "Sc3": "2 O at 2.25 and 2.28 Å (97° apart), 8 Sc at 3.01 to 3.38 Å and 4 Mg (1 at 3.18, 2 at 3.22 and 1 at 3.29 Å)", "Sc4": "2 O at 2.17 and 2.22 Å (174° apart), 8 Sc at 3.09 to 3.31 Å and 4 Mg at 3.16 to 3.26 Å", "Mg1": "11 Sc at 3.04 to 3.29 Å and 1 Mg at 3.16 Å [cuboctahedron]", "Mg2": "1 O at 2.46 Å, 11 Sc at 3.16 to 3.26 Å and 1 Mg at 3.16 Å", "O1": "6 Sc (1 at 2.19, 3 at 2.22 and 2 at 2.25 Å) [OSc₆ octahedron, angles 84 to 93°]", "O2": "5 Sc (1 at 2.15, 2 at 2.17 and 2 at 2.28 Å) and 1 Mg at 2.46 Å [OSc₅Mg octahedron, uneven bonds, angles 83 to 97°]"}, "lowest_mixture_of_other_formulas": [{"formula": "Sc4Mg3", "space_group": "I4/mmm", "share_of_atoms": 0.467, "formation_energy_eV_per_atom": -0.036, "structure_is_from": "Alexandria"}, {"formula": "Sc2O3", "space_group": "Ia-3", "share_of_atoms": 0.333, "formation_energy_eV_per_atom": -3.857, "structure_is_from": "the Materials Project"}, {"formula": "Sc", "share_of_atoms": 0.2}], "energy_above_that_mixture_meV_per_atom": 60}, "notes_on_the_results": {"notes": ["The crystal lies 81 meV per atom above another structure of this formula, one from OQMD in space group Pm-3m. That structure has a formation energy of −1.324 eV per atom and 18.0 Å³ per atom, and is listed with 5 atoms in its primitive cell. On its own mesh of k-points, that structure's gap is zero in r²SCAN.", "No lower state came from starting with parallel or opposed spins. The first, coarse run had moments, which died in the relaxation."]}, "run_times": {"relaxation_and_ground_state": ["The learned potential PET-MAD, first guess at the structure, which DFT may not use (10 atoms): 17 s on 4 vCPUs (AMD EPYC).", "r²SCAN single point, 5 runs (10 atoms): from 24 s (189 k-points, light settings) to 40 s (48 k-points, spin-polarised) on 4 vCPUs (Intel Xeon), summing to 2.6 min.", "r²SCAN single point, 9 runs: from 10 s (10 atoms, 512 k-points) to 43 s (20 atoms, 112 k-points, spin-polarised, light settings) on 16 vCPUs, summing to 3.5 min.", "r²SCAN relaxation, 2 runs (10 atoms, 216 k-points, spin-polarised, 6 steps): 32 to 36 s each on 16 vCPUs (AMD EPYC).", "r²SCAN single point with band energies (10 atoms, 216 k-points, bands at 340 k-points): 20 s on 16 vCPUs (AMD EPYC).", "Together these used 91 vCPU-minutes."]}}